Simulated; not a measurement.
{"material": "amorphous TiO₂ on GaP", "family": "amorphous insulators on silicon, germanium and other cubic channels", "design": {"channel": "GaP", "host": "Ti", "guest": null, "share": 0.3, "nitrogen": 0}, "what": "one periodic stack of amorphous TiO₂ and GaP(001), with two interfaces", "formula": "Ga48Ti40O92P40", "method": "A stack is periodic, with two abrupt interfaces on GaP(001), and has no native oxide, interlayer, hydrogen or fixed charge. Both of the channel's faces end in Ga. The insulator has just enough extra anions to take the electrons of the faces' cut bonds. The insulator was melted and quenched between the faces by the learned potential PET-MAD, with every mass set to 25 u, under restraints that keep the channel whole, its back bonds free of anions, the anions apart and the film unpolarised. Then r²SCAN relaxed it for up to about eight steps at one k-point, with the channel's inner planes held, and lined up the two sides by the potentials at their atoms. The insulator's edges are medians over 6 cells of the glass alone, which PET-MAD quenched and r²SCAN relaxed. They are from PBE0 with 1/ε∞ of exact exchange, in one snapshot of PET-MAD's zero-point and 300 K vibrations. The channel's edges are HSE06's at r²SCAN's lattice, with the valence edge raised as spin–orbit coupling raises r²SCAN's. The code is our DFT code, but for the channel's lattice and spin–orbit shift and the glass's ε∞, which are VASP's.", "check_against_measurements": {"summary": "This method failed its check, against internal photoemission from one group on 12 channels and photoemission from seven groups on silicon. Between channels, a change in the insulator's conduction edge over the channel's valence edge was 0.68 eV off (root mean square), where 0.5 was allowed and predicting no change gives 0.70. A change of insulator was 0.69 eV off for electrons, against 0.64, and 0.87 for holes, against 0.92. Without silica, both were about twice as far off as predicting no change. Against internal photoemission, the conduction edges of insulators other than silica lay 0.5 eV too low on silicon, on average, and 0.5 eV too high on germanium. Barriers for holes were 0.7 eV too high on average, and Al₂O₃'s and HfO₂'s on silicon 0.9 to 2.3 eV too high. Nine of the alloy channels weren't compared, SiGe among them. The channel's gap, which the barrier for electrons subtracts, is unchecked, as are the density, the permittivity and the bonds.", "properties": {}}, "caveats": ["The potential feels no long-range field, and it sets where the ions near the interface end up, and so the interface's dipole. Melting eight pairs again in r²SCAN moved their mean barriers by up to 0.7 eV, and the standard errors leave that out.", "A stack has a gap if r²SCAN gives it over 0.3 eV at its one k-point. The others are averaged in, and the mean is unsound if they are the majority.", "By our own rule, a cell is partly crystallised if its cations' strongest Bragg peak is over half a perfect crystal's. Glassy ones have 0.15 to 0.4 of it, and some lie between.", "The hybrid's gaps of these glasses can miss those of real films by about 2 eV either way. Silica's is 9.9 eV against a measured 8.9 (Afanas'ev and Stesmans, 2000)."], "this_stack": {"electron_barrier_ev": 0.257, "hole_barrier_ev": 2.167, "r2scan_gap_at_one_k_point_ev": 1.57}, "mean_of_all_stacks": {"electron_barrier_ev": -0.018, "hole_barrier_ev": 2.441, "percent_with_a_gap": 100.0}, "partly_crystallised": false, "strongest_bragg_peak_of_the_cations": 0.219, "mean_atom_of_the_channel_faces": {"bonds_to_insulator_anions": 2.0, "bonds_to_insulator_cations": 0.062, "bonds_along_the_face": 0.0, "share_with_under_four_bonds": 0.0}, "largest_force_left_ev_angstrom": 0.102, "quench_ps": 13.8, "structure_from_learned_potential": {"lattice_angstrom": [[10.9, 0.0, 0.0], [0.0, 10.9, 0.0], [0.0, 0.0, 31.14]], "sites_fractional": [["Ga", 0.998, 0.9739, 0.438], ["Ga", 0.2656, 0.2662, 0.4388], ["Ga", 0.9727, 0.4777, 0.4404], ["Ga", 0.2874, 0.7524, 0.4399], ["Ga", 0.4781, 0.9837, 0.4392], ["Ga", 0.7685, 0.2654, 0.431], ["Ga", 0.493, 0.4771, 0.4414], ["Ga", 0.7871, 0.7647, 0.4389], ["P", 0.1256, 0.3786, 0.3963], ["P", 0.3675, 0.1196, 0.3947], ["P", 0.1358, 0.8604, 0.3955], ["P", 0.3884, 0.6163, 0.3944], ["P", 0.6287, 0.3795, 0.3919], ["P", 0.8854, 0.1203, 0.3949], ["P", 0.6294, 0.8751, 0.3988], ["P", 0.8777, 0.62, 0.3931], ["Ga", 0.0045, 0.2506, 0.3509], ["Ga", 0.2455, 0.995, 0.3504], ["Ga", 0.0042, 0.7457, 0.3508], ["Ga", 0.25, 0.5023, 0.351], ["Ga", 0.4987, 0.2476, 0.351], ["Ga", 0.7496, 0.0006, 0.352], ["Ga", 0.5075, 0.7513, 0.3517], ["Ga", 0.7508, 0.5043, 0.3488], ["P", 0.125, 0.125, 0.3063], ["P", 0.375, 0.375, 0.3063], ["P", 0.125, 0.625, 0.3063], ["P", 0.375, 0.875, 0.3063], ["P", 0.625, 0.125, 0.3063], ["P", 0.875, 0.375, 0.3063], ["P", 0.625, 0.625, 0.3063], ["P", 0.875, 0.875, 0.3063], ["Ga", 0.0, 0.0, 0.2625], ["Ga", 0.25, 0.25, 0.2625], ["Ga", 0.0, 0.5, 0.2625], ["Ga", 0.25, 0.75, 0.2625], ["Ga", 0.5, 0.0, 0.2625], ["Ga", 0.75, 0.25, 0.2625], ["Ga", 0.5, 0.5, 0.2625], ["Ga", 0.75, 0.75, 0.2625], ["P", 0.125, 0.375, 0.2188], ["P", 0.375, 0.125, 0.2188], ["P", 0.125, 0.875, 0.2188], ["P", 0.375, 0.625, 0.2188], ["P", 0.625, 0.375, 0.2188], ["P", 0.875, 0.125, 0.2188], ["P", 0.625, 0.875, 0.2188], ["P", 0.875, 0.625, 0.2188], ["Ga", 0.0, 0.25, 0.175], ["Ga", 0.25, 0.0, 0.175], ["Ga", 0.0, 0.75, 0.175], ["Ga", 0.25, 0.5, 0.175], ["Ga", 0.5, 0.25, 0.175], ["Ga", 0.75, 0.0, 0.175], ["Ga", 0.5, 0.75, 0.175], ["Ga", 0.75, 0.5, 0.175], ["P", 0.125, 0.125, 0.1313], ["P", 0.375, 0.375, 0.1313], ["P", 0.125, 0.625, 0.1313], ["P", 0.375, 0.875, 0.1313], ["P", 0.625, 0.125, 0.1313], ["P", 0.875, 0.375, 0.1313], ["P", 0.625, 0.625, 0.1313], ["P", 0.875, 0.875, 0.1313], ["Ga", 0.9975, 0.0006, 0.0893], ["Ga", 0.249, 0.2554, 0.0867], ["Ga", 0.9977, 0.5044, 0.0882], ["Ga", 0.2507, 0.749, 0.0851], ["Ga", 0.4927, 0.007, 0.0884], ["Ga", 0.745, 0.2532, 0.0871], ["Ga", 0.498, 0.5043, 0.0858], ["Ga", 0.7502, 0.7476, 0.0889], ["P", 0.1244, 0.3879, 0.0442], ["P", 0.3734, 0.1325, 0.0418], ["P", 0.1192, 0.8801, 0.043], ["P", 0.3746, 0.6245, 0.0386], ["P", 0.628, 0.3843, 0.0401], ["P", 0.8698, 0.1224, 0.0467], ["P", 0.6248, 0.881, 0.0516], ["P", 0.8705, 0.6219, 0.0436], ["Ga", 0.9962, 0.2523, 0.009], ["Ga", 0.2145, 0.0362, 0.0032], ["Ga", 0.9698, 0.7763, 0.0036], ["Ga", 0.2485, 0.4961, 0.9929], ["Ga", 0.4833, 0.2798, 0.9995], ["Ga", 0.7483, 0.9903, 0.0048], ["Ga", 0.5112, 0.764, 0.005], ["Ga", 0.7746, 0.482, 0.9935], ["O", 0.4404, 0.4663, 0.5882], ["O", 0.6634, 0.0732, 0.9638], ["Ti", 0.7735, 0.7389, 0.9378], ["O", 0.2581, 0.0594, 0.8294], ["Ti", 0.0782, 0.4866, 0.6029], ["Ti", 0.0058, 0.7995, 0.5764], ["O", 0.8508, 0.2847, 0.7881], ["O", 0.086, 0.3157, 0.5904], ["O", 0.4583, 0.6833, 0.7688], ["O", 0.2032, 0.4798, 0.5542], ["Ti", 0.5209, 0.3209, 0.5978], ["Ti", 0.7339, 0.3929, 0.771], ["O", 0.5127, 0.9643, 0.5835], ["Ti", 0.1135, 0.1026, 0.9147], ["Ti", 0.3627, 0.0101, 0.7843], ["O", 0.3465, 0.6125, 0.8359], ["Ti", 0.6286, 0.9245, 0.8572], ["O", 0.8399, 0.8677, 0.9795], ["O", 0.0083, 0.0648, 0.8037], ["Ti", 0.8338, 0.7139, 0.8105], ["O", 0.4092, 0.8867, 0.9847], ["O", 0.8841, 0.8798, 0.4631], ["Ti", 0.4892, 0.5798, 0.5498], ["O", 0.0052, 0.433, 0.902], ["Ti", 0.9901, 0.2014, 0.7723], ["O", 0.3983, 0.111, 0.9286], ["O", 0.9839, 0.1037, 0.6374], ["O", 0.8147, 0.4449, 0.5589], ["O", 0.7621, 0.3481, 0.8832], ["Ti", 0.472, 0.3196, 0.7609], ["Ti", 0.1514, 0.9758, 0.5289], ["O", 0.1251, 0.6592, 0.871], ["O", 0.0148, 0.9768, 0.5656], ["O", 0.8788, 0.3448, 0.9769], ["O", 0.8657, 0.6424, 0.875], ["O", 0.7691, 0.547, 0.9388], ["O", 0.9603, 0.1709, 0.9106], ["Ti", 0.2241, 0.3017, 0.5449], ["Ti", 0.2805, 0.9269, 0.7024], ["O", 0.7319, 0.8333, 0.8941], ["O", 0.3567, 0.4666, 0.8987], ["O", 0.2333, 0.8423, 0.797], ["Ti", 0.3687, 0.9225, 0.9317], ["O", 0.1512, 0.5519, 0.65], ["Ti", 0.5543, 0.8152, 0.7651], ["O", 0.5803, 0.5462, 0.8718], ["O", 0.6217, 0.2974, 0.7383], ["O", 0.9235, 0.4546, 0.6369], ["O", 0.2098, 0.9789, 0.9468], ["O", 0.6218, 0.2811, 0.5515], ["O", 0.4197, 0.1722, 0.7874], ["O", 0.3299, 0.3871, 0.8038], ["O", 0.2616, 0.6411, 0.4824], ["O", 0.6759, 0.2377, 0.4797], ["O", 0.8672, 0.3639, 0.4674], ["Ti", 0.4577, 0.879, 0.532], ["Ti", 0.0117, 0.6017, 0.9065], ["Ti", 0.7891, 0.317, 0.525], ["O", 0.2161, 0.2282, 0.89], ["O", 0.3415, 0.3595, 0.976], ["O", 0.1204, 0.7974, 0.5302], ["Ti", 0.757, 0.5108, 0.613], ["O", 0.5605, 0.4232, 0.7985], ["Ti", 0.1249, 0.7095, 0.6756], ["O", 0.1041, 0.1534, 0.9782], ["O", 0.984, 0.6503, 0.6987], ["O", 0.0572, 0.3783, 0.7251], ["O", 0.1127, 0.03, 0.4775], ["O", 0.6681, 0.0811, 0.8683], ["O", 0.3123, 0.9671, 0.5495], ["Ti", 0.2756, 0.6258, 0.8943], ["O", 0.8415, 0.7037, 0.7551], ["O", 0.1872, 0.2854, 0.4909], ["Ti", 0.4451, 0.4755, 0.8442], ["O", 0.025, 0.6193, 0.5729], ["O", 0.2612, 0.7439, 0.712], ["O", 0.8543, 0.8895, 0.6813], ["O", 0.6502, 0.3977, 0.6285], ["O", 0.6462, 0.6157, 0.5717], ["Ti", 0.9752, 0.002, 0.6841], ["O", 0.1917, 0.5643, 0.7667], ["Ti", 0.0114, 0.1534, 0.584], ["O", 0.9683, 0.8168, 0.819], ["Ti", 0.9533, 0.4806, 0.6955], ["O", 0.4494, 0.1928, 0.6246], ["O", 0.085, 0.7928, 0.6274], ["O", 0.0822, 0.9721, 0.8807], ["Ti", 0.8948, 0.3202, 0.9162], ["O", 0.6468, 0.7914, 0.7181], ["O", 0.5205, 0.524, 0.4968], ["Ti", 0.291, 0.6956, 0.7758], ["O", 0.1836, 0.5753, 0.9458], ["O", 0.4241, 0.3219, 0.4596], ["O", 0.843, 0.7887, 0.571], ["O", 0.43, 0.9099, 0.737], ["O", 0.5203, 0.9411, 0.9024], ["O", 0.7753, 0.5308, 0.8131], ["Ti", 0.7253, 0.7325, 0.5347], ["O", 0.6331, 0.725, 0.9673], ["Ti", 0.5763, 0.1128, 0.9183], ["Ti", 0.1412, 0.6155, 0.5195], ["O", 0.4355, 0.2806, 0.863], ["O", 0.6178, 0.8471, 0.5177], ["O", 0.4939, 0.0698, 0.4917], ["O", 0.6907, 0.8081, 0.8104], ["O", 0.0259, 0.5588, 0.4869], ["O", 0.5013, 0.9311, 0.8127], ["O", 0.1053, 0.9033, 0.6977], ["O", 0.3455, 0.3672, 0.724], ["O", 0.3905, 0.2568, 0.5469], ["Ti", 0.0868, 0.9297, 0.8243], ["O", 0.883, 0.2024, 0.5494], ["O", 0.7632, 0.6345, 0.6538], ["O", 0.8136, 0.4608, 0.7247], ["O", 0.4139, 0.7297, 0.5521], ["O", 0.5395, 0.2776, 0.9418], ["O", 0.2544, 0.0502, 0.7395], ["Ti", 0.7389, 0.5117, 0.8727], ["O", 0.9625, 0.7019, 0.9506], ["O", 0.3874, 0.8652, 0.469], ["O", 0.3398, 0.7695, 0.9094], ["O", 0.1457, 0.2689, 0.7933], ["O", 0.1728, 0.1354, 0.5609], ["O", 0.3219, 0.9744, 0.6486], ["Ti", 0.2862, 0.2266, 0.8306], ["Ti", 0.5149, 0.2286, 0.5022], ["Ti", 0.3717, 0.2918, 0.9173], ["O", 0.9556, 0.1213, 0.7235], ["Ti", 0.3857, 0.0478, 0.6011], ["O", 0.7622, 0.6632, 0.4856], ["Ti", 0.21, 0.4016, 0.7555], ["Ti", 0.7949, 0.7413, 0.6984]]}, "structure_after_r2scan": {"lattice_angstrom": [[10.9, 0.0, 0.0], [0.0, 10.9, 0.0], [0.0, 0.0, 31.14]], "sites_fractional": [["Ga", 0.9975, 0.9746, 0.4374], ["Ga", 0.264, 0.2683, 0.4375], ["Ga", 0.972, 0.4793, 0.4399], ["Ga", 0.2854, 0.7551, 0.4389], ["Ga", 0.4768, 0.9866, 0.4395], ["Ga", 0.768, 0.2674, 0.4303], ["Ga", 0.4928, 0.4784, 0.441], ["Ga", 0.7853, 0.7662, 0.4383], ["P", 0.1242, 0.3808, 0.3955], ["P", 0.3665, 0.1204, 0.3942], ["P", 0.1347, 0.8611, 0.3949], ["P", 0.3886, 0.6182, 0.3942], ["P", 0.6283, 0.3812, 0.3913], ["P", 0.8848, 0.1211, 0.395], ["P", 0.6278, 0.8764, 0.3991], ["P", 0.8766, 0.6211, 0.3926], ["Ga", 0.0039, 0.2509, 0.3506], ["Ga", 0.2455, 0.9951, 0.3501], ["Ga", 0.0034, 0.7461, 0.3504], ["Ga", 0.2506, 0.5034, 0.3507], ["Ga", 0.4986, 0.2479, 0.3509], ["Ga", 0.7493, 0.0004, 0.352], ["Ga", 0.5076, 0.7523, 0.3514], ["Ga", 0.7512, 0.5045, 0.3483], ["P", 0.125, 0.125, 0.3063], ["P", 0.375, 0.375, 0.3063], ["P", 0.125, 0.625, 0.3063], ["P", 0.375, 0.875, 0.3063], ["P", 0.625, 0.125, 0.3063], ["P", 0.875, 0.375, 0.3063], ["P", 0.625, 0.625, 0.3063], ["P", 0.875, 0.875, 0.3063], ["Ga", 0.0, 0.0, 0.2625], ["Ga", 0.25, 0.25, 0.2625], ["Ga", 0.0, 0.5, 0.2625], ["Ga", 0.25, 0.75, 0.2625], ["Ga", 0.5, 0.0, 0.2625], ["Ga", 0.75, 0.25, 0.2625], ["Ga", 0.5, 0.5, 0.2625], ["Ga", 0.75, 0.75, 0.2625], ["P", 0.125, 0.375, 0.2188], ["P", 0.375, 0.125, 0.2188], ["P", 0.125, 0.875, 0.2188], ["P", 0.375, 0.625, 0.2188], ["P", 0.625, 0.375, 0.2188], ["P", 0.875, 0.125, 0.2188], ["P", 0.625, 0.875, 0.2188], ["P", 0.875, 0.625, 0.2188], ["Ga", 0.0, 0.25, 0.175], ["Ga", 0.25, 0.0, 0.175], ["Ga", 0.0, 0.75, 0.175], ["Ga", 0.25, 0.5, 0.175], ["Ga", 0.5, 0.25, 0.175], ["Ga", 0.75, 0.0, 0.175], ["Ga", 0.5, 0.75, 0.175], ["Ga", 0.75, 0.5, 0.175], ["P", 0.125, 0.125, 0.1313], ["P", 0.375, 0.375, 0.1313], ["P", 0.125, 0.625, 0.1313], ["P", 0.375, 0.875, 0.1313], ["P", 0.625, 0.125, 0.1313], ["P", 0.875, 0.375, 0.1313], ["P", 0.625, 0.625, 0.1313], ["P", 0.875, 0.875, 0.1313], ["Ga", 0.9979, 0.9996, 0.0889], ["Ga", 0.2494, 0.2546, 0.0868], ["Ga", 0.9981, 0.5034, 0.0882], ["Ga", 0.2514, 0.7483, 0.0849], ["Ga", 0.4933, 0.006, 0.0883], ["Ga", 0.7458, 0.2519, 0.0871], ["Ga", 0.4981, 0.5038, 0.0854], ["Ga", 0.7503, 0.7471, 0.089], ["P", 0.1239, 0.3854, 0.0438], ["P", 0.3723, 0.1308, 0.0411], ["P", 0.1186, 0.878, 0.0424], ["P", 0.3741, 0.6235, 0.0374], ["P", 0.628, 0.3819, 0.0396], ["P", 0.8692, 0.1203, 0.0458], ["P", 0.6248, 0.8794, 0.0508], ["P", 0.8703, 0.6203, 0.0433], ["Ga", 0.9968, 0.2494, 0.0081], ["Ga", 0.2137, 0.0339, 0.0024], ["Ga", 0.9689, 0.7737, 0.0028], ["Ga", 0.2457, 0.4934, 0.9923], ["Ga", 0.4813, 0.2779, 0.9993], ["Ga", 0.7479, 0.988, 0.0036], ["Ga", 0.5116, 0.7632, 0.0036], ["Ga", 0.7754, 0.479, 0.9935], ["O", 0.4367, 0.4686, 0.5889], ["O", 0.6612, 0.0697, 0.9626], ["Ti", 0.7736, 0.7388, 0.9365], ["O", 0.2593, 0.0579, 0.829], ["Ti", 0.0735, 0.4918, 0.6013], ["Ti", 0.0016, 0.805, 0.5747], ["O", 0.8499, 0.2784, 0.7887], ["O", 0.081, 0.3197, 0.5889], ["O", 0.4552, 0.6773, 0.7671], ["O", 0.1979, 0.4852, 0.5531], ["Ti", 0.519, 0.3231, 0.5969], ["Ti", 0.7335, 0.3883, 0.7723], ["O", 0.5165, 0.9492, 0.5838], ["Ti", 0.1103, 0.0966, 0.914], ["Ti", 0.3622, 0.0097, 0.7841], ["O", 0.3443, 0.6097, 0.8354], ["Ti", 0.6275, 0.9214, 0.8568], ["O", 0.8401, 0.8658, 0.9782], ["O", 0.0051, 0.0523, 0.8031], ["Ti", 0.8271, 0.7034, 0.8109], ["O", 0.4077, 0.8856, 0.9838], ["O", 0.8835, 0.8803, 0.4622], ["Ti", 0.4873, 0.58, 0.55], ["O", 0.9952, 0.4271, 0.898], ["Ti", 0.9879, 0.1908, 0.7737], ["O", 0.3941, 0.107, 0.9272], ["O", 0.9831, 0.1021, 0.6356], ["O", 0.8126, 0.4487, 0.5579], ["O", 0.754, 0.3409, 0.8845], ["Ti", 0.472, 0.3182, 0.7608], ["Ti", 0.1525, 0.9804, 0.5281], ["O", 0.1199, 0.6518, 0.8694], ["O", 0.0125, 0.9807, 0.5628], ["O", 0.8806, 0.3429, 0.9756], ["O", 0.859, 0.6403, 0.8761], ["O", 0.7655, 0.5429, 0.9388], ["O", 0.9566, 0.1628, 0.9093], ["Ti", 0.2196, 0.3074, 0.5434], ["Ti", 0.2784, 0.9227, 0.7032], ["O", 0.7358, 0.8375, 0.8932], ["O", 0.3524, 0.4631, 0.8979], ["O", 0.2289, 0.8379, 0.7972], ["Ti", 0.365, 0.9182, 0.931], ["O", 0.1508, 0.5615, 0.6467], ["Ti", 0.5509, 0.8103, 0.7652], ["O", 0.5775, 0.5408, 0.8717], ["O", 0.6221, 0.294, 0.7388], ["O", 0.9204, 0.4583, 0.6362], ["O", 0.2068, 0.9742, 0.9463], ["O", 0.6183, 0.2861, 0.5506], ["O", 0.4187, 0.171, 0.7863], ["O", 0.3264, 0.3841, 0.8034], ["O", 0.2572, 0.643, 0.4807], ["O", 0.6725, 0.2449, 0.4788], ["O", 0.8669, 0.3653, 0.4669], ["Ti", 0.4535, 0.8757, 0.5309], ["Ti", 0.0084, 0.5947, 0.9061], ["Ti", 0.7865, 0.3209, 0.5238], ["O", 0.2114, 0.2234, 0.8891], ["O", 0.3393, 0.3572, 0.9748], ["O", 0.1215, 0.8014, 0.53], ["Ti", 0.7549, 0.513, 0.6121], ["O", 0.5588, 0.4197, 0.7988], ["Ti", 0.1199, 0.7131, 0.6744], ["O", 0.1044, 0.152, 0.9765], ["O", 0.9806, 0.6519, 0.6981], ["O", 0.0618, 0.3867, 0.7205], ["O", 0.1153, 0.0302, 0.4762], ["O", 0.6635, 0.079, 0.8674], ["O", 0.3148, 0.9742, 0.5508], ["Ti", 0.27, 0.6204, 0.8937], ["O", 0.8328, 0.6958, 0.7551], ["O", 0.1843, 0.2938, 0.4891], ["Ti", 0.4417, 0.4711, 0.8444], ["O", 0.0181, 0.6237, 0.5716], ["O", 0.2545, 0.7422, 0.7121], ["O", 0.8529, 0.8906, 0.682], ["O", 0.6499, 0.3987, 0.6275], ["O", 0.6441, 0.6182, 0.5711], ["Ti", 0.9739, 0.0031, 0.6828], ["O", 0.1911, 0.5607, 0.7666], ["Ti", 0.008, 0.157, 0.5822], ["O", 0.9639, 0.8054, 0.8187], ["Ti", 0.9476, 0.4827, 0.6951], ["O", 0.4523, 0.188, 0.6211], ["O", 0.0735, 0.8004, 0.6268], ["O", 0.0835, 0.9633, 0.8799], ["Ti", 0.8905, 0.3122, 0.9156], ["O", 0.6437, 0.7941, 0.7178], ["O", 0.5171, 0.5215, 0.4975], ["Ti", 0.2891, 0.6912, 0.7764], ["O", 0.1759, 0.5664, 0.9442], ["O", 0.4227, 0.323, 0.4573], ["O", 0.8384, 0.796, 0.5686], ["O", 0.426, 0.9045, 0.7372], ["O", 0.5165, 0.9365, 0.9009], ["O", 0.7752, 0.5233, 0.8145], ["Ti", 0.7204, 0.7353, 0.5334], ["O", 0.6298, 0.7264, 0.964], ["Ti", 0.5723, 0.1087, 0.9176], ["Ti", 0.1382, 0.6201, 0.5184], ["O", 0.4299, 0.2786, 0.8623], ["O", 0.6115, 0.8464, 0.514], ["O", 0.4915, 0.0754, 0.4914], ["O", 0.6847, 0.7977, 0.8107], ["O", 0.022, 0.5659, 0.4857], ["O", 0.5018, 0.9289, 0.8113], ["O", 0.1031, 0.9043, 0.6967], ["O", 0.3455, 0.3653, 0.7234], ["O", 0.3859, 0.2688, 0.5446], ["Ti", 0.0825, 0.9162, 0.8244], ["O", 0.88, 0.2041, 0.5473], ["O", 0.7607, 0.635, 0.6541], ["O", 0.8102, 0.4574, 0.7256], ["O", 0.4066, 0.7274, 0.55], ["O", 0.5346, 0.2732, 0.941], ["O", 0.2525, 0.0479, 0.7398], ["Ti", 0.7357, 0.5058, 0.8751], ["O", 0.9599, 0.6977, 0.9497], ["O", 0.3826, 0.8695, 0.469], ["O", 0.3337, 0.7634, 0.9097], ["O", 0.1419, 0.2643, 0.7907], ["O", 0.166, 0.1416, 0.5572], ["O", 0.3242, 0.9656, 0.6492], ["Ti", 0.2821, 0.225, 0.8304], ["Ti", 0.5115, 0.2346, 0.5015], ["Ti", 0.3682, 0.286, 0.9177], ["O", 0.9591, 0.1242, 0.7222], ["Ti", 0.3941, 0.0365, 0.6024], ["O", 0.7586, 0.6637, 0.4849], ["Ti", 0.2082, 0.3988, 0.7541], ["Ti", 0.7916, 0.7423, 0.6986]]}, "definitions": "The barrier for holes is the channel's valence edge less the insulator's, and that for electrons is the insulator's conduction edge less the channel's. By our own rule, the glass's valence edge passes over one filled level for every 20 anions, which in oxides usually puts it 0.2 to 0.7 eV under the highest, and with nitrogen can put it further. Its conduction edge passes over up to as many empty levels that are spread over fewer than ten atoms.", "run_times": ["r²SCAN and HSE06 on the channel's crystal in our DFT code (8 atoms): 15 s on 16 vCPUs (AMD EPYC).", "melt, quench and vibrations of the glass with PET-MAD, 6 runs (105 atoms): 1,273 to 3,228 s each on 4 vCPUs (AMD EPYC, Intel Xeon).", "r²SCAN relaxation of the glass in our DFT code, 6 runs (105 atoms): 143 to 1,404 s each on 16 vCPUs (AMD EPYC, Intel Xeon).", "levels of the glass in our DFT code, once with HSE06 and twice with dielectric-dependent PBE0, 6 runs (105 atoms): 282 to 732 s each on 16 vCPUs (AMD EPYC).", "melt and quench of the insulator on the channel with PET-MAD, 10 runs (220 atoms): 542 to 1,362 s each on 16 vCPUs (Intel Xeon).", "r²SCAN relaxation of the stack in our DFT code, 10 runs (220 atoms): 165 to 493 s each on 16 vCPUs (AMD EPYC, Intel Xeon)."]}